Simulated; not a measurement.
{"formula": "LaAcPa2O8", "space_group": "I-4m2", "property": "relaxed structure and formation energy", "method": {"name": "r²SCAN", "program": "dft", "known_error": "On compounds of Pa to Cm in our tests, with or without rVV10, it missed over 50 measured formation enthalpies by 0.07 to 0.08 eV per atom and 147 volumes by 2.2% on average."}, "notes": ["A learned potential took the relaxation's first steps, and DFT finished it. No distortion of lower symmetry was looked for, except any that an order of spins or orbitals brings, so the crystal may be unstable against one.", "The values with spin–orbit coupling rest on a further run, with no atom moved. All the others leave it out. With Pa to Cm we haven't tested the coupling's effect on the formation energy against measurement, and it can differ much between functionals and between programs.", "The hull is built from a list of measured and predicted phases of these elements, in the same method. Most of those were relaxed by a learned potential and then loosely by DFT, which in a few left the potential's cell as it was.", "In our tests the cohesive energies of Th to Cm missed by up to 1 eV per atom.", "A label such as Pa1 counts that element's sites, in the structure's order.", "Our list of phases has no other structure of this formula, so none was compared.", "Few compounds of Pa have been made, so a missing competing phase is likelier than usual.", "Actinium and protactinium have no stable isotopes, so this crystal is radioactive.", "Where empty 5f levels set the gap, that in r²SCAN can be far narrower than a hybrid functional's, and we haven't tested it against measurement.", "With spin–orbit coupling a gap in r²SCAN is usually too narrow, so it needn't be nearer the real one than the gap without."], "values": {"formation_energy_eV_per_atom": -3.915, "energy_above_hull_meV_per_atom": 50, "cohesive_energy_eV_per_atom": 7.49, "band_gap_eV": 3.05, "gap_is_direct": false, "least_direct_gap_eV": 3.1, "density_g_per_cm3": 9.19, "volume_Å3_per_atom": 14.4, "magnetic_order": "none", "formation_energy_with_spin_orbit_eV_per_atom": -3.927, "band_gap_with_spin_orbit_eV": 2.93, "least_direct_gap_with_spin_orbit_eV": 2.96, "dimensions_of_bonding": 3, "is_polar": false, "nearest_neighbours_Å": {"Pa–O": 2.32, "La–O": 2.49, "Ac–O": 2.52}, "neighbours": {"La": "8 O at 2.49 Å [LaO₈ cube]", "Ac": "8 O at 2.52 Å [AcO₈ cube]", "Pa1": "8 O at 2.33 Å [PaO₈ cube]", "Pa2": "8 O at 2.32 Å [PaO₈ cube]", "O": "2 Pa at 2.32 and 2.33 Å, 1 La at 2.49 Å and 1 Ac at 2.52 Å"}, "shortest_distances_of_other_pairs_Å": {"La–Ac": 3.92, "La–Pa": 3.92, "Ac–Pa": 3.92, "Pa–Pa": 3.92}, "lowest_mixture_of_other_formulas": [{"formula": "AcPaO4", "space_group": "R-3m", "share_of_atoms": 0.5, "formation_energy_eV_per_atom": -3.942, "structure_is_from": "Alexandria"}, {"formula": "LaPaO4", "space_group": "R-3m", "share_of_atoms": 0.5, "formation_energy_eV_per_atom": -3.987, "structure_is_by_analogy": true}], "energy_above_that_mixture_meV_per_atom": 50}, "structure": {"cell": {"a": 5.622, "c": 10.935}, "sites": [["La", "2a", 0, 0, 0], ["Ac", "2c", 0, 0.5, 0.25], ["Pa", "2b", 0, 0, 0.5], ["Pa", "2d", 0, 0.5, 0.75], ["O", "16j", 0.2221, 0.2531, 0.6236]], "relaxed_in": "r²SCAN", "before_relaxation": {"source": "a calculated one from the Alexandria database", "space_group": "I-4m2", "cell": {"a": 5.638, "c": 10.986}, "sites": [["La", "2a", 0, 0, 0], ["Ac", "2c", 0, 0.5, 0.25], ["Pa", "2b", 0, 0, 0.5], ["Pa", "2d", 0, 0.5, 0.75], ["O", "16j", 0.2229, 0.2531, 0.6236]]}}, "notes_on_the_results": {"notes": ["Through its 8 O, La shares edges with 4 Ac and 8 Pa. Through its 8 O, Ac shares edges with 4 La and 8 Pa. Through its 8 O, each Pa shares edges with 4 La, 4 Ac and 4 Pa.", "The formation energy is relative to double hcp La, fcc Ac, tetragonal Pa and O₂ molecules.", "No moments survive from a start with parallel spins.", "The band gap is indirect, from a point near k = (0.49, 0, 0) to the zone-boundary point k = (0.5, 0, 0.5). At their nearest, the two edges' k-points lie 0.29 Å⁻¹ apart. The least direct gap lies at a point near k = (0.49, 0, 0.35). Here k is in the reciprocal axes of the conventional cell."]}, "run_times": {"relaxation_and_ground_state": ["The learned potential PET-MAD, first guess at the structure, which DFT may not use (12 atoms): 22 s on 4 vCPUs (AMD EPYC).", "r²SCAN single point, 3 runs (12 atoms): from 19 s (32 k-points) to 68 s (245 k-points) on 4 vCPUs (Intel Xeon), summing to 2.5 min.", "r²SCAN relaxation (12 atoms, 75 k-points, 6 steps): 83 s on 4 vCPUs (Intel Xeon).", "r²SCAN single point with band energies, 3 runs (12 atoms, 75 k-points): from 29 s (bands at 15 k-points) to 55 s (bands at 40 k-points) on 4 vCPUs (Intel Xeon), summing to 2.0 min.", "r²SCAN+SOC single point with band energies (12 atoms, 32 k-points, bands at 9 k-points): 2.0 min on 4 vCPUs (Intel Xeon).", "r²SCAN+SOC single point with band energies (12 atoms, 32 k-points, with a search for the band edges over many further k-points): 99 s on 16 vCPUs (Intel Xeon).", "Together these used 59 vCPU-minutes."]}}